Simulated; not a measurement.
{"formula": "HfZr12In3", "space_group": "P4/mmm", "property": "Bader charges", "method": {"name": "r²SCAN, with Bader's analysis of the density", "program": "our DFT code", "known_error": "In our tests on over 100 crystals, our DFT code's and VASP's mean charges of an element differed by 0.01 e in the median, and by about 0.3 e at most, in perchlorates, where our DFT code's match a calculation with all the electrons."}, "notes": ["Sites are numbered by element in the order of the structure's list, and are given only where an element's atoms differ by 0.05 e or more.", "A Bader charge is not an oxidation state: in a salt it's usually smaller, and in an alloy it also counts how the atoms share the space.", "Our own script averages the atoms' charges, and gives any maximum of the density on a bond between two like atoms of a non-metal or metalloid to those atoms.", "Electrons between the atoms, as in an electride, count as an atom's unless the density has a maximum there.", "The values leave out spin–orbit coupling."], "structure": {"cell": {"a": 4.482, "c": 17.985}, "sites": [["Hf", "1a", 0, 0, 0], ["Zr", "1c", 0.5, 0.5, 0], ["Zr", "1d", 0.5, 0.5, 0.5], ["Zr", "2h", 0.5, 0.5, 0.2546], ["Zr", "4i", 0, 0.5, 0.1255], ["Zr", "4i", 0, 0.5, 0.3765], ["In", "1b", 0, 0, 0.5], ["In", "2g", 0, 0, 0.2517]], "relaxed_in": "r²SCAN", "starting_structure": "a calculated one from the Alexandria database"}, "values": {"mean_charges_e": {"Hf": -0.28, "Zr": 0.4, "In": -1.49}, "charges_of_unlike_sites_e": {"Zr1": 0.42, "Zr2": 0.48, "Zr3": 0.42, "Zr4": 0.25, "Zr5": 0.5}, "mean_basin_volumes_Å3": {"Hf": 24.7, "Zr": 20.8, "In": 29.0}}, "ground_state": {"method": "r²SCAN", "program": "our DFT code", "energy_above_hull_meV_per_atom": 24, "magnetic_order": "none"}, "run_times": {"this_property": ["Our DFT code, r²SCAN single point with Bader charges (16 atoms, 676 k-points): 31 s on 16 vCPUs (AMD EPYC)."]}}